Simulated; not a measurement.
{"conductor": "RuAl (CsCl type)", "boundary": "Σ3 (111)[1-10] symmetric tilt boundary", "disorientation_deg": 60.0, "guest": "Mo in place of Ru", "series": ["The resistance that guests add to the Σ3 (111)[1-10] symmetric tilt boundary of RuAl (CsCl type)", "The resistance that Mo adds to conductors' grain boundaries"], "method": "Landauer transmission at zero bias between two semi-infinite perfect crystals, from plane-wave PAW DFT in our DFT code, in r²SCAN, PBEsol and LAK (the meta-GGA of Lebeda, Aschebrock and Kümmel), all on one structure. The junction's potential comes from a slab of 54 atoms, with about 15 Å or more of each crystal, k-points that span 38 Å or more, a Gaussian smearing of 0.1 eV and no search for lower electronic states. Each crystal's potential comes from a bulk run of its own. The plane waves fade out smoothly around 450 eV in r²SCAN, 360 eV in PBEsol and 570 eV in LAK. The conductance per area, G, is averaged over the electrons' energies at 300 K, with the atoms at rest, and is summed over 1,700 inequivalent k-points in r²SCAN, which the program refined. With G₁ and G₂ the perfect crystals' ballistic conductances, the specific resistance is 1/G − (1/G₁ + 1/G₂)/2, a formula that takes the arriving electrons' directions to be randomised. 1 fΩ m² is 10⁻¹⁵ Ω m². Those sizes and methods are of the cell with 6.49 guests per nm². The clean boundary has the same cutoffs, in its own repeat.", "structure_found_by": "The clean boundary is flat, ordered and at 0 K. 1,140 trials on interatomic potentials, ranked by the learned potential PET-MAD, proposed its forms, at the crystal's own composition. r²SCAN relaxed the best in a periodic bicrystal, whose boundaries are about 12 Å apart, and this is the lowest that ended soundly, or the simplest that ties with it. It was then set between two perfect crystals at r²SCAN's lattice, which were held at the offset of that bicrystal's grains, and r²SCAN relaxed the 19 Å between them again, in a slab with about 7 Å or more of each. At 1.62 guests per nm², a learned potential proposed the guest's sites, r²SCAN relaxed 2 of them, and the lowest sound one was taken. Each denser cell starts from that site in a smaller repeat, with no new search, so it needn't be the lowest form at its coverage, and whether it would form wasn't calculated. Every cell was relaxed as a bicrystal with guests at one of its two boundaries, whose grains could part and slide, and then between perfect crystals as the clean one was. The guests are an ordered array, and not a random one. The dilute guest had no moment over 0.1 μB, so no cell has spin.", "tests": "On 15 ordered grain boundaries in 11 conductors, 25 Å of each crystal in the slab changed the resistance by at most 0.5%. Relaxing a region about 10 Å thicker around each of those boundaries changed its resistance by at most 2%. As a second code, SIESTA with TBtrans repeated 200 of our smaller ordered boundaries in PBEsol, on the same structures and by the same formula. Of those, 95 had a guest, and 183 were drawn at random. It gave no result on 2 more. Our DFT code's whole resistance differed from SIESTA's by a median 1.3%, and by at most 20%. In seven null tests, in which the guest was the host's own atom in a shaken supercell, the resistance came within 1.5% of the clean boundary's, and our margin for a real change is twice that. Without the refined run, what the guests add in the main method moved by a median 0.2% of the clean boundary's resistance, and by at most 3%, in 51 cells of 19 cases. A null test at copper's coherent twin was then 3.6% off, so without that run the margin is 7% at a boundary that reflects under a tenth.", "lab_check": "We found no usable measurement of what a known amount of an impurity adds to a boundary's resistance. On elemental metals' clean boundaries this method missed its lab check, as in earlier studies, since real polycrystals resisted up to several times as much.", "the_dilute_site": {"about": "In r²SCAN, PBEsol and RPBE, on r²SCAN's structures, scaled to each method's lattice, at a fixed length and at 0 K. A negative energy favours the boundary over the guest's lowest such site in the bulk. In 20 tests, twice the area moved such an energy by about 0.04 eV on average (3 to 6% of the mean size), and by 0.2 eV at most. The lab check above isn't of these energies.", "sort": "in place of Ru", "distance_from_the_boundary's_plane_A": 1.28, "segregation_energy_eV": {"r²SCAN": -0.77, "PBEsol": -0.77, "RPBE": -0.75}}, "by_coverage": [{"guests_per_nm2": 1.62, "guests'_spacing_along_their_rows_and_between_those_A": [8.4, 7.3], "doubts": ["Some of these results are doubtful; see the notes after them."], "results": {"r²SCAN": {"specific_resistance_fOhm_m2": 1.64, "conductance_per_fOhm_m2": 0.4243, "perfect_crystal's_ballistic_conductance_per_fOhm_m2": 1.39, "percent_of_channels_reflected": 69.5, "program's_estimate_of_the_k_sum's_error_in_the_conductance_percent": 0.7}, "PBEsol": {"specific_resistance_fOhm_m2": 1.61, "conductance_per_fOhm_m2": 0.4289, "perfect_crystal's_ballistic_conductance_per_fOhm_m2": 1.39, "percent_of_channels_reflected": 69.1, "program's_estimate_of_the_k_sum's_error_in_the_conductance_percent": 0.6}, "LAK": {"specific_resistance_fOhm_m2": 1.67, "conductance_per_fOhm_m2": 0.4176, "perfect_crystal's_ballistic_conductance_per_fOhm_m2": 1.39, "percent_of_channels_reflected": 69.9, "program's_estimate_of_the_k_sum's_error_in_the_conductance_percent": 0.6}}, "clean_boundary's_specific_resistance_fOhm_m2": {"r²SCAN": 1.5, "PBEsol": 1.5, "LAK": 1.53}, "added_resistance_fOhm_m2": {"r²SCAN": 0.13, "PBEsol": 0.11, "LAK": 0.15}, "added_as_percent_of_the_clean": {"r²SCAN": 9, "PBEsol": 8, "LAK": 9}, "agreement": "All 3 methods with a value have it raise the resistance, by 8% to 9%.", "in_r²SCAN": {"guest's_neighbours_within_1.25_times_its_shortest_bonds_A": {"Ru": [2.36, 2.6, 2.6, 2.6], "Al": [2.61, 2.69, 2.69, 2.69, 2.83, 2.83, 2.83]}, "widening_over_the_clean_boundary_A": 0.03, "grains'_slide_from_the_start_A": 0.0, "largest_change_in_a_distance_under_3.5_A_from_the_start_A": 0.02, "guest's_Bader_charge_e": 0.06}, "notes_on_the_results": {"doubts": ["In r²SCAN and PBEsol and LAK this cell or the clean one lacks the second, refined self-consistent run, so their difference is less sure."]}}, {"guests_per_nm2": 3.24, "guests'_spacing_along_their_rows_and_between_those_A": [4.2, 7.3], "doubts": ["Some of these results are doubtful; see the notes after them."], "results": {"r²SCAN": {"specific_resistance_fOhm_m2": 2.28, "conductance_per_fOhm_m2": 0.3337, "perfect_crystal's_ballistic_conductance_per_fOhm_m2": 1.39, "percent_of_channels_reflected": 75.9, "program's_estimate_of_the_k_sum's_error_in_the_conductance_percent": 0.8}, "PBEsol": {"specific_resistance_fOhm_m2": 2.11, "conductance_per_fOhm_m2": 0.3527, "perfect_crystal's_ballistic_conductance_per_fOhm_m2": 1.39, "percent_of_channels_reflected": 74.5, "program's_estimate_of_the_k_sum's_error_in_the_conductance_percent": 0.8}, "LAK": {"specific_resistance_fOhm_m2": 2.43, "conductance_per_fOhm_m2": 0.3174, "perfect_crystal's_ballistic_conductance_per_fOhm_m2": 1.39, "percent_of_channels_reflected": 77.1, "program's_estimate_of_the_k_sum's_error_in_the_conductance_percent": 0.8}}, "clean_boundary's_specific_resistance_fOhm_m2": {"r²SCAN": 1.5, "PBEsol": 1.5, "LAK": 1.53}, "added_resistance_fOhm_m2": {"r²SCAN": 0.77, "PBEsol": 0.62, "LAK": 0.9}, "added_as_percent_of_the_clean": {"r²SCAN": 51, "PBEsol": 41, "LAK": 59}, "agreement": "All 3 methods with a value have it raise the resistance, by 41% to 59%.", "in_r²SCAN": {"guest's_neighbours_within_1.25_times_its_shortest_bonds_A": {"Ru": [2.33, 2.63, 2.63, 2.8], "Al": [2.64, 2.66, 2.67, 2.67, 2.8, 2.8, 2.81]}, "widening_over_the_clean_boundary_A": 0.07, "grains'_slide_from_the_start_A": 0.02, "largest_change_in_a_distance_under_3.5_A_from_the_start_A": 0.2, "guest's_Bader_charge_e": -0.14}, "notes_on_the_results": {"doubts": ["In r²SCAN and PBEsol and LAK this cell or the clean one lacks the second, refined self-consistent run, so their difference is less sure."]}}, {"guests_per_nm2": 6.49, "guests'_spacing_along_their_rows_and_between_those_A": [4.2, 3.7], "doubts": ["Some of these results are doubtful; see the notes after them."], "results": {"r²SCAN": {"specific_resistance_fOhm_m2": 2.94, "conductance_per_fOhm_m2": 0.2734, "perfect_crystal's_ballistic_conductance_per_fOhm_m2": 1.39, "percent_of_channels_reflected": 80.3, "program's_estimate_of_the_k_sum's_error_in_the_conductance_percent": 0.9}, "PBEsol": {"specific_resistance_fOhm_m2": 2.55, "conductance_per_fOhm_m2": 0.3059, "perfect_crystal's_ballistic_conductance_per_fOhm_m2": 1.38, "percent_of_channels_reflected": 77.9, "program's_estimate_of_the_k_sum's_error_in_the_conductance_percent": 0.9}, "LAK": {"specific_resistance_fOhm_m2": 3.3, "conductance_per_fOhm_m2": 0.2488, "perfect_crystal's_ballistic_conductance_per_fOhm_m2": 1.39, "percent_of_channels_reflected": 82.1, "program's_estimate_of_the_k_sum's_error_in_the_conductance_percent": 0.9}}, "clean_boundary's_specific_resistance_fOhm_m2": {"r²SCAN": 1.5, "PBEsol": 1.5, "LAK": 1.53}, "added_resistance_fOhm_m2": {"r²SCAN": 1.43, "PBEsol": 1.05, "LAK": 1.77}, "added_as_percent_of_the_clean": {"r²SCAN": 95, "PBEsol": 70, "LAK": 116}, "agreement": "All 3 methods with a value have it raise the resistance, by 70% to 116%.", "in_r²SCAN": {"guest's_neighbours_within_1.25_times_its_shortest_bonds_A": {"Ru": [2.31, 2.75, 2.75, 2.75], "Al": [2.64, 2.64, 2.64, 2.73, 2.77, 2.77, 2.77]}, "widening_over_the_clean_boundary_A": 0.17, "grains'_slide_from_the_start_A": 0.01, "largest_change_in_a_distance_under_3.5_A_from_the_start_A": 0.12, "guest's_Bader_charge_e": -0.21}, "notes_on_the_results": {"doubts": ["In r²SCAN and PBEsol and LAK this cell or the clean one lacks the second, refined self-consistent run, so their difference is less sure."]}}], "the_boundary": {"about": "In r²SCAN, for the clean boundary in the periodic bicrystal. A bond joins unlike atoms within 3.23 Å. An atom is disturbed if its neighbours lie, as a root mean square, over a tenth of the shortest bond from their places in either grain.", "lattice_constants_A": [2.983, 2.983, 2.983], "energy_J_m2": 1.557, "excess_volume_A3_per_A2": 0.43, "repeat's_area_A2": 15.4, "the_boundary's_plane_is": "a mirror", "disturbed_atoms_per_nm2": 32.4, "net_bonds_missing_per_nm2": 13.0, "shortest_distances_A": {"bicrystal": {"Al–Al": 2.92, "Al–Ru": 2.49, "Ru–Ru": 2.32}, "bulk": {"Al–Al": 2.98, "Al–Ru": 2.58, "Ru–Ru": 2.98}}}, "structure_at_6.49_guests_per_nm2": {"guest's_place_among_the_atoms_between_counted_from_0": 8, "repeat_in_the_plane_A": [[4.2186, 0.0, 0.0], [2.1093, 3.6535, 0.0]], "lower_crystal": {"fills_the_heights_below_A": 4.071, "vectors_A": [[-2.1093, 3.6535, 0.0], [-4.2186, 0.0, 0.0], [-2.1093, 1.2178, 1.7223]], "atoms_A": [["Ru", 2.108, 0.003, 6.223], ["Al", 2.108, 0.003, 8.807]]}, "atoms_between_A": [["Ru", 2.108, 2.438, 4.495], ["Al", 4.217, 1.22, 5.375], ["Ru", 2.108, 0.002, 6.244], ["Al", 2.108, 2.438, 7.086], ["Ru", 4.218, 1.22, 8.013], ["Al", 2.108, 0.002, 8.709], ["Ru", 2.108, 2.438, 10.154], ["Al", 4.218, 1.22, 10.43], ["Mo", 2.109, 0.002, 11.441], ["Al", 2.108, 2.438, 12.758], ["Ru", 2.108, 0.003, 13.754], ["Al", 4.218, 1.221, 14.563], ["Ru", 2.108, 2.439, 15.263], ["Al", 2.108, 0.003, 16.393], ["Ru", 4.218, 1.221, 17.116], ["Al", 2.108, 2.439, 17.985], ["Ru", 2.108, 0.003, 18.899], ["Al", 4.218, 1.221, 19.716], ["Ru", 2.108, 2.439, 20.599], ["Al", 2.108, 0.003, 21.471]], "upper_crystal": {"fills_the_heights_above_A": 21.892, "vectors_A": [[2.1093, -3.6535, 0.0], [4.2186, 0.0, 0.0], [2.1093, -1.2178, 1.7223]], "atoms_A": [["Ru", 2.108, 0.003, 18.878], ["Al", 2.108, 0.003, 21.461]]}}, "run_times": ["r²SCAN relaxation between two leads, in our DFT code, 2 runs (36 to 37 atoms): 12 to 171 s each on 16 vCPUs (AMD EPYC, Intel Xeon).", "r²SCAN relaxation of a bicrystal and its third vector, in our DFT code, 2 runs (112 atoms): 30 to 117 s each on 32 vCPUs (Intel Xeon).", "r²SCAN relaxation between two leads, in our DFT code, 2 runs (74 to 148 atoms): 76 to 258 s each on 32 vCPUs (AMD EPYC, Intel Xeon).", "r²SCAN transmission in our DFT code, 2 runs (110 to 220 atoms): 673 to 2,535 s each on 32 vCPUs (AMD EPYC).", "PBEsol transmission in our DFT code, 2 runs (110 to 220 atoms): 630 to 3,015 s each on 32 vCPUs (AMD EPYC, Intel Xeon).", "LAK transmission in our DFT code, 2 runs (110 to 220 atoms): 768 to 3,865 s each on 32 vCPUs (AMD EPYC).", "r²SCAN transmission in our DFT code, 2 runs (54 to 55 atoms): 186 to 1,582 s each on 16 vCPUs (Intel Xeon).", "PBEsol transmission in our DFT code, 2 runs (54 to 55 atoms): 139 to 2,204 s each on 16 vCPUs (Intel Xeon, Intel Xeon 6975P-C).", "LAK transmission in our DFT code, 2 runs (54 to 55 atoms): 338 to 2,610 s each on 16 vCPUs (Intel Xeon).", "r²SCAN relaxation of a bicrystal and its third vector, in our DFT code, 4 runs (28 to 56 atoms): 13 to 127 s each on 16 vCPUs (Intel Xeon)."]}